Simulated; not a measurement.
{"formula": "GaUCl6", "space_group": "C2/m", "property": "band gap", "method": {"name": "HSE06, without phonons or spin–orbit coupling", "program": "dft", "known_error": "We have no test on such magnets, and in our tests on four magnetic dioxides of actinides HSE06 missed the measured gap by 0.3 eV on average."}, "notes": ["Whether the gap is direct is judged in the zone of the magnetic cell, which is twice as large as the crystal's primitive cell and folds its bands.", "Spin–orbit coupling, which is left out, splits a partly filled f shell, and may change this gap markedly.", "The remaining notes are on the crystal's structure and ground state.", "A partly filled 5f shell has several states in r²SCAN, and a calculation can end in one that is up to 0.1 eV per atom above the lowest, with another gap and another ranking of the magnetic orders. In our tests against measurement, r²SCAN bound uranium's fluorides and chlorides too strongly, by 0.06 to 0.24 eV per atom, and most at its highest valences.", "The ground state's moments on uranium are the spins alone, without the orbital moments that spin–orbit coupling brings. The real moments on uranium, and their order, may be quite different, or they may vanish.", "r²SCAN puts the filled 5f levels of uranium too high and the empty ones too low, so the real gap may be much wider than r²SCAN's, as it was by 1.5 to 2 eV in our tests of three dioxides.", "r²SCAN+rVV10 can choose the wrong magnetic order, or give one to a crystal that really has none."], "structure": {"cell": {"a": 6.938, "b": 10.63, "c": 6.663, "beta": 104.55}, "sites": [["Ga", "2a", 0, 0, 0], ["U", "2d", 0, 0.5, 0.5], ["Cl", "4i", 0.2397, 0, 0.7054], ["Cl", "8j", 0.1996, 0.336, 0.7419]], "relaxed_in": "r²SCAN+rVV10", "starting_structure": "a calculated one from the Alexandria database"}, "values": {"band_gap_eV": 2.26, "gap_type": "direct", "least_direct_gap_eV": 2.26, "band_gap_with_spin_orbit_eV": null}, "ground_state": {"method": "r²SCAN+rVV10", "program": "dft", "energy_above_hull_meV_per_atom": 160, "band_gap_eV": 1.53, "band_gap_with_spin_orbit_eV": 1.36, "magnetic_order": "antiferromagnetic"}, "notes_on_the_results": {"notes": ["HSE06 with spin–orbit coupling isn't set up here for magnets. The change that the coupling makes in r²SCAN+rVV10 would leave a gap of 2.09 eV, but what it does to this partly filled shell there needn't hold in HSE06."]}, "run_times": {"this_property": ["HSE06 single point with band energies, 2 runs (16 atoms, 18 k-points, bands at 9 k-points, spin-polarised): 11 min each on 16 vCPUs.", "PBEsol+U single point, 2 runs (16 atoms, 9 k-points, spin-polarised): 10 to 12 s each on 4 vCPUs (Intel Xeon).", "PBEsol+U search for the lowest filling of the orbitals (16 atoms, 9 k-points, spin-polarised, light settings): 50 s on 4 vCPUs (Intel Xeon).", "Together these used 5.9 vCPU-hours."]}}